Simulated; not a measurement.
{"formula": "Ca2HfS4", "space_group": "Cmmm", "property": "electric field gradients and quadrupole couplings", "method": {"name": "r²SCAN", "program": "dft", "known_error": "In our tests on 74 crystals, 83 quadrupole couplings of various elements lay typically 10% from the measured ones, and within 25% four times in five, though small ones can be far off."}, "notes": ["The gradients are for atoms at rest. Vzz is the tensor's principal value of largest size. A coupling is the size of eQVzz/h, for the isotope's tabulated quadrupole moment Q (Stone, IAEA, INDC(NDS)-0833, 2021). A site's number counts its element's sites in the structure's order.", "Spin–orbit coupling is left out, which can move the gradients at and beside Hf. In our tests it moved some heavy elements' by next to nothing, and Bi's in Bi₂Se₃ by over half.", "The remaining notes are on the crystal's structure and ground state.", "The gap in r²SCAN is typically 20 to 30% too narrow, by our tests."], "caution": "Some of these results are doubtful; see the notes after them.", "values": {"sites": {"Ca": {"Vzz_1e21_V_per_m2": -1.13, "asymmetry": 0.32, "isotope": "43Ca", "quadrupole_coupling_size_MHz": 1.12, "highest_NQR_line_MHz": 0.237}, "Hf": {"Vzz_1e21_V_per_m2": 6.09, "asymmetry": 0.85, "isotope": "177Hf", "quadrupole_coupling_size_MHz": 496, "highest_NQR_line_MHz": 98.1}, "S1": {"Vzz_1e21_V_per_m2": 2.44, "asymmetry": 0.26, "Vzz_axis": "along c", "isotope": "33S", "quadrupole_coupling_size_MHz": 4.1, "highest_NQR_line_MHz": 2.07}, "S2": {"Vzz_1e21_V_per_m2": -1.63, "asymmetry": 0.11, "Vzz_axis": "along c", "isotope": "33S", "quadrupole_coupling_size_MHz": 2.73, "highest_NQR_line_MHz": 1.37}}}, "structure": {"cell": {"a": 8.13, "b": 11.184, "c": 3.828}, "sites": [["Ca", "4e", 0.25, 0.25, 0], ["Hf", "2c", 0.5, 0, 0.5], ["S", "4g", 0.286, 0, 0], ["S", "4j", 0, 0.2713, 0.5]], "relaxed_in": "r²SCAN", "starting_structure": "a guess, made by putting other elements into another crystal's structure, and relaxing or resizing it with learned potentials"}, "ground_state": {"method": "r²SCAN", "program": "dft", "energy_above_hull_meV_per_atom": 4, "magnetic_order": "none"}, "notes_on_the_results": {"notes": ["By Löwdin's projections, S1's p orbital along the axis of Vzz holds 1.56 electrons, and the two across it 1.62 each on average; S2's p orbital along the axis of Vzz holds 1.65 electrons, and the two across it 1.62 each on average. These counts move charge from anions to cations, so they compare only between sites with like neighbours, and to about 0.03 electron. In our tests an imbalance of under 0.2 electron followed the gradient poorly.", "Where the asymmetry is near 1, Vzz's sign and axis say little."]}, "run_times": {"this_property": ["r²SCAN single point with electric field gradients (7 atoms, 240 k-points): 7 s on 4 vCPUs (AMD EPYC).", "r²SCAN single point (7 atoms, 240 k-points): 13 s on 4 vCPUs (AMD EPYC).", "Together these used 80 vCPU-seconds."]}}